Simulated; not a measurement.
{"material": "amorphous SiO₂/largely crystalline HfO₂ with an oxide layer of 75% Ge and 25% Y", "family": "dipole layers between amorphous silica and largely crystalline hafnia", "design": {"dopant": "Ge", "codopant": "Y", "share": 25}, "added_cations_1e14_per_cm2": {"Ge": 5.44, "Y": 1.81}, "method": "Learned potentials made this structure. NEP89 quenched the two films, and PET-MAD relaxed them, and then, with every mass set to 25 u, melted the middle of the stack at 5000 K, held it at 3200 K for 4.5 ps, cooled it to 1400 K in 9 ps and then to 100 K, and relaxed it. r²SCAN at 500 eV (PAW, Γ point, dipole correction) then relaxed it for up to 12 steps, towards 0.12 eV/Å. Atoms tagged 0 stayed where the potentials put them, and those tagged 2 moved as one body. The undoped stacks' and crystalline oxides' values were calculated beforehand in the DFT code, with the same PAW files. A threshold shift is the vacuum step of a blank, which is the same stack with a layer of HfO₂, less this stack's.", "check_against_measurements": "This method missed its check: for six elements, differences between mean shifts were 0.32 V off, where 0.25 was allowed and predicting no change gives 0.44. That supports a large change's direction, and not its size. The other quantities are unchecked. No measured shift was compared for Ge. Measured with Y alone, in other stacks: −0.14 V for 0.1 nm of its oxide, and −0.22 V for 0.7 nm (Zheng et al., IEEE Transactions on Electron Devices, 2022).", "limits": "There is no silicon channel, gate metal or fixed charge, and the layer was put at the interface by hand. The potentials have no explicit long-range electrostatics. PET-MAD's energies favour large dipoles more than r²SCAN's do, so it probably exaggerates differences between layers. The slab's free faces can set its gap. The melt's height is fixed by an assumed volume for each oxide, which the added thickness mostly repeats.", "note": "This is one small glass. Its step scatters from glass to glass by 0.6 to 1.2 V, depending on the layer, so only the mean of many is a prediction. A state's shares are as the DFT code divides it among the atoms, and another division would give other shares.", "zero_of_the_shifts": "The blank only adds HfO₂ to HfO₂, which should shift nothing, yet its vacuum step lies 0.26 ± 0.05 V from that of the stack with no layer, for an unknown cause. So the zero of these shifts is unsure by about that much, and those from the blank were mostly more negative than the measured ones. This layer's mean shift is negative from the blank and positive from the stack with no layer, so the calculation doesn't show which way it moves a threshold.", "threshold_shift_of_all_cells_V": {"mean": -0.084, "standard_error": 0.071, "cells": 126, "mean_from_the_stack_with_no_layer": 0.177}, "left_out_of_the_mean_because": "the gap was under 0.2 eV", "r2SCAN": {"vacuum_step_hafnia_less_silica_eV": -0.761, "slab_gap_eV": 0.052, "highest_filled_state_shares": {"Si": 0.02, "O": 0.71, "Hf": 0.02, "Ge": 0.25, "Y": 0.01}, "lowest_empty_state_shares": {"Si": 0.0, "O": 0.96, "Hf": 0.03, "Ge": 0.0, "Y": 0.0}, "threshold_shift_V": -0.506, "largest_force_left_eV_per_angstrom": 0.107, "dopants": {"Ge": {"effective_coordination_number": 3.73, "oxygen_bond_angstrom": 1.791, "share_of_its_oxygens_on_Si": 0.55, "share_of_its_oxygens_on_Hf": 0.41}, "Y": {"effective_coordination_number": 5.6, "oxygen_bond_angstrom": 2.276, "share_of_its_oxygens_on_Si": 0.67, "share_of_its_oxygens_on_Hf": 0.58}}, "Si_O_Si_bridges": 38, "oxygens_on_one_Si": 20, "O_O_bonds": 0}, "structure_from_the_learned_potentials": {"cell_angstrom": [10.5, 10.5, 29.0], "elements": "Si O Si O O O O O O Si O O Si O O O Si O O O Si O O O Si O O O O O Si O Si Si Si Si Si Si O O O O O Si Si O O O Si O O Si O Si Si O O Si O Si O O O O Si O O O O O Si O O O O Hf O O O O Hf O O Hf O Hf Hf O O O O O Hf O Hf O Hf O Hf Hf Hf O Hf O Hf O Hf O Hf O O Hf O O Hf O Hf O O O O O O Hf Hf Hf Hf O O O O Hf O O O O O O O O O Hf O O O Ge O O O O O Ge O Y O O Ge O O O O Ge O O Ge Y Ge", "tags": "11010110011110111000000011111010111100011100100100101001100110111001000112222112122212121111211211121212221122211211221112111221122222221111221211111111111111111111111", "positions_angstrom": [[7.922, 1.049, 14.732], [9.034, 10.391, 15.16], [9.562, 9.841, 6.464], [9.91, 0.768, 11.185], [8.583, 8.67, 5.856], [0.696, 3.462, 16.209], [2.27, 4.205, 18.109], [3.155, 3.699, 8.019], [9.185, 4.072, 5.759], [4.194, 5.524, 11.316], [3.589, 0.797, 9.118], [8.286, 1.449, 13.168], [8.624, 7.77, 9.132], [2.905, 9.26, 7.752], [3.647, 9.015, 10.395], [5.399, 2.764, 9.908], [2.788, 9.868, 9.276], [1.441, 1.63, 7.455], [7.373, 2.01, 5.938], [2.531, 6.176, 7.469], [7.741, 3.559, 6.39], [5.068, 5.57, 7.749], [2.299, 7.861, 5.528], [6.284, 1.317, 8.21], [4.644, 10.23, 17.27], [1.438, 3.054, 9.807], [9.172, 9.148, 9.757], [3.351, 1.61, 11.464], [5.849, 9.363, 17.887], [8.574, 0.166, 7.481], [4.927, 9.321, 11.365], [7.752, 3.458, 8.046], [3.102, 6.362, 13.995], [6.872, 2.494, 9.166], [4.508, 1.427, 10.314], [8.798, 1.842, 11.679], [7.122, 0.737, 6.954], [2.515, 6.272, 5.851], [0.587, 4.054, 7.474], [1.99, 7.552, 14.121], [4.052, 6.604, 15.31], [3.57, 5.783, 9.829], [2.121, 0.061, 5.55], [1.067, 1.28, 5.886], [6.865, 6.848, 11.391], [4.037, 5.784, 5.374], [10.129, 0.573, 5.551], [1.254, 9.956, 9.813], [3.575, 5.255, 8.303], [0.416, 9.106, 6.976], [3.734, 6.535, 12.485], [7.108, 8.424, 6.555], [5.826, 5.616, 11.28], [5.492, 5.781, 6.188], [1.964, 9.177, 6.426], [6.092, 8.231, 11.11], [5.493, 0.284, 10.917], [1.657, 3.068, 8.191], [7.347, 8.009, 8.114], [10.383, 4.221, 12.63], [7.973, 6.682, 10.21], [6.373, 9.893, 6.395], [0.1, 5.577, 11.666], [3.619, 4.092, 11.696], [10.381, 9.76, 10.726], [0.985, 2.749, 5.177], [1.237, 5.369, 5.303], [7.813, 2.01, 10.37], [6.233, 7.219, 5.922], [6.572, 4.59, 5.862], [0.334, 4.105, 5.874], [4.613, 9.331, 12.955], [9.862, 6.807, 8.71], [2.259, 8.238, 22.003], [0.496, 3.304, 23.818], [4.008, 7.124, 22.29], [5.754, 5.717, 21.804], [0.359, 1.681, 20.151], [0.624, 4.34, 19.911], [7.512, 0.497, 23.755], [7.628, 2.982, 17.801], [4.004, 3.308, 23.816], [0.503, 0.495, 23.761], [4.002, 1.873, 22.291], [2.451, 4.887, 14.189], [0.508, 7.121, 22.296], [9.392, 5.303, 19.679], [7.5, 3.307, 23.814], [6.279, 5.531, 14.457], [9.071, 9.301, 18.056], [5.419, 6.366, 17.814], [4.112, 6.837, 20.224], [9.251, 4.457, 23.391], [5.763, 3.752, 17.967], [5.772, 5.486, 19.605], [2.247, 0.461, 21.806], [0.708, 2.789, 18.436], [4.928, 1.294, 17.406], [5.518, 5.146, 16.314], [2.25, 4.456, 23.391], [2.597, 0.103, 19.686], [5.752, 2.988, 21.996], [0.261, 8.006, 18.518], [4.001, 5.748, 23.757], [0.498, 1.87, 22.289], [4.015, 8.556, 23.818], [9.241, 0.274, 19.635], [0.367, 6.871, 20.216], [5.753, 4.458, 23.385], [7.508, 8.557, 23.816], [5.759, 8.241, 21.995], [5.993, 8.851, 19.798], [9.467, 3.859, 18.004], [9.251, 5.717, 21.81], [2.413, 5.64, 19.67], [6.676, 8.327, 14.85], [9.261, 9.709, 23.387], [9.262, 8.238, 22.003], [4.149, 9.545, 20.239], [2.28, 1.581, 18.172], [7.619, 9.764, 20.255], [0.513, 8.554, 23.823], [7.644, 4.765, 16.513], [3.92, 2.815, 18.402], [9.691, 5.12, 16.24], [7.504, 1.873, 22.285], [5.761, 9.706, 23.386], [7.104, 7.083, 20.127], [2.097, 7.158, 18.314], [5.756, 0.464, 21.804], [7.499, 5.749, 23.763], [7.508, 7.124, 22.29], [4.005, 0.497, 23.76], [2.249, 2.985, 22.006], [9.257, 0.464, 21.8], [2.245, 5.712, 21.808], [0.662, 9.019, 16.585], [10.005, 4.823, 14.058], [9.565, 6.4, 17.975], [4.056, 4.37, 19.82], [0.502, 5.746, 23.768], [2.26, 9.706, 23.392], [7.944, 1.778, 19.372], [9.25, 2.991, 21.998], [3.839, 1.747, 20.15], [9.83, 10.179, 16.705], [7.842, 6.937, 12.682], [0.044, 8.786, 11.967], [3.825, 3.935, 16.258], [9.224, 3.395, 11.859], [0.705, 9.62, 19.64], [2.315, 2.999, 11.368], [1.122, 3.146, 12.586], [10.47, 7.185, 13.37], [6.406, 0.505, 14.517], [7.866, 2.099, 15.945], [5.528, 9.535, 14.432], [1.148, 5.991, 16.206], [7.561, 4.474, 19.654], [8.993, 6.889, 15.135], [10.014, 1.14, 17.672], [7.402, 6.808, 14.418], [4.335, 9.658, 15.696], [3.202, 9.704, 17.827], [9.764, 5.287, 9.792], [2.652, 8.037, 16.361], [2.13, 4.486, 15.967]]}, "structure_after_r2SCAN": {"cell_angstrom": [10.5, 10.5, 29.0], "elements": "Si O Si O O O O O O Si O O Si O O O Si O O O Si O O O Si O O O O O Si O Si Si Si Si Si Si O O O O O Si Si O O O Si O O Si O Si Si O O Si O Si O O O O Si O O O O O Si O O O O Hf O O O O Hf O O Hf O Hf Hf O O O O O Hf O Hf O Hf O Hf Hf Hf O Hf O Hf O Hf O Hf O O Hf O O Hf O Hf O O O O O O Hf Hf Hf Hf O O O O Hf O O O O O O O O O Hf O O O Ge O O O O O Ge O Y O O Ge O O O O Ge O O Ge Y Ge", "tags": "11010110011110111000000011111010111100011100100100101001100110111001000112222112122212121111211211121212221122211211221112111221122222221111221211111111111111111111111", "positions_angstrom": [[7.651, 1.265, 14.505], [8.718, 10.568, 14.905], [9.562, 9.841, 6.464], [9.858, 0.843, 11.155], [8.583, 8.67, 5.856], [0.413, 3.686, 15.946], [1.919, 4.468, 17.817], [3.155, 3.699, 8.019], [9.185, 4.072, 5.759], [4.176, 5.565, 11.285], [3.51, 0.868, 9.09], [8.148, 1.731, 13.031], [8.626, 7.812, 9.116], [2.905, 9.26, 7.752], [3.543, 9.059, 10.328], [5.337, 2.821, 9.844], [2.713, 9.934, 9.23], [1.441, 1.63, 7.455], [7.373, 2.01, 5.938], [2.531, 6.176, 7.469], [7.741, 3.559, 6.39], [5.068, 5.57, 7.749], [2.299, 7.861, 5.528], [6.284, 1.317, 8.21], [4.338, 10.505, 17.021], [1.431, 3.105, 9.81], [9.112, 9.22, 9.717], [3.328, 1.682, 11.455], [5.549, 9.654, 17.627], [8.574, 0.166, 7.481], [4.854, 9.352, 11.227], [7.752, 3.458, 8.046], [2.925, 6.623, 13.767], [6.814, 2.534, 9.124], [4.45, 1.486, 10.273], [8.758, 1.956, 11.556], [7.122, 0.737, 6.954], [2.515, 6.272, 5.851], [0.587, 4.054, 7.474], [1.875, 7.854, 13.87], [3.794, 6.809, 15.145], [3.527, 5.776, 9.816], [2.121, 0.061, 5.55], [1.067, 1.28, 5.886], [6.805, 6.932, 11.263], [4.037, 5.784, 5.374], [10.129, 0.573, 5.551], [1.178, 10.045, 9.747], [3.575, 5.255, 8.303], [0.416, 9.106, 6.976], [3.684, 6.684, 12.337], [7.108, 8.424, 6.555], [5.804, 5.662, 11.234], [5.492, 5.781, 6.188], [1.964, 9.177, 6.426], [5.994, 8.265, 10.887], [5.429, 0.321, 10.836], [1.657, 3.068, 8.191], [7.347, 8.009, 8.114], [10.324, 4.318, 12.492], [7.982, 6.704, 10.171], [6.373, 9.893, 6.395], [0.114, 5.667, 11.556], [3.597, 4.162, 11.767], [10.319, 9.846, 10.664], [0.985, 2.749, 5.177], [1.237, 5.369, 5.303], [7.738, 2.028, 10.309], [6.233, 7.219, 5.922], [6.572, 4.59, 5.862], [0.334, 4.105, 5.874], [4.516, 9.318, 12.81], [9.892, 6.904, 8.672], [1.918, 8.457, 21.68], [0.155, 3.524, 23.495], [3.667, 7.343, 21.966], [5.412, 5.937, 21.481], [0.16, 1.803, 19.812], [0.283, 4.507, 19.625], [7.171, 0.717, 23.432], [7.275, 3.18, 17.562], [3.663, 3.528, 23.493], [0.161, 0.715, 23.438], [3.66, 2.092, 21.968], [2.128, 5.211, 13.933], [0.167, 7.341, 21.973], [9.06, 5.479, 19.405], [7.158, 3.526, 23.491], [6.038, 5.858, 14.235], [8.742, 9.474, 17.747], [5.204, 6.621, 17.562], [3.757, 7.157, 19.866], [8.909, 4.676, 23.068], [5.422, 4.009, 17.718], [5.495, 5.666, 19.304], [1.905, 0.68, 21.483], [0.367, 3.016, 18.109], [4.606, 1.572, 17.121], [5.229, 5.413, 16.044], [1.909, 4.675, 23.068], [2.095, 0.423, 19.359], [5.41, 3.208, 21.673], [-0.092, 8.164, 18.16], [3.659, 5.967, 23.434], [0.157, 2.09, 21.966], [3.673, 8.776, 23.495], [8.931, 0.445, 19.338], [0.063, 7.052, 19.877], [5.412, 4.677, 23.062], [7.166, 8.776, 23.493], [5.417, 8.46, 21.671], [5.711, 9.018, 19.489], [9.122, 4.029, 17.728], [8.91, 5.936, 21.487], [2.003, 5.877, 19.358], [6.479, 8.589, 14.84], [8.92, 9.928, 23.064], [8.92, 8.458, 21.679], [3.834, 9.877, 19.974], [1.966, 1.83, 17.825], [7.299, 9.932, 19.944], [0.171, 8.773, 23.5], [7.318, 4.933, 16.251], [3.583, 3.11, 18.046], [9.344, 5.278, 15.961], [7.162, 2.092, 21.962], [5.42, 9.925, 23.063], [6.797, 7.268, 19.816], [1.788, 7.378, 17.983], [5.414, 0.684, 21.481], [7.158, 5.969, 23.44], [7.166, 7.343, 21.967], [3.663, 0.717, 23.436], [1.908, 3.204, 21.683], [8.915, 0.683, 21.476], [1.903, 5.932, 21.485], [0.365, 9.232, 16.285], [9.734, 4.924, 13.855], [9.228, 6.56, 17.708], [3.696, 4.646, 19.56], [0.161, 5.965, 23.445], [1.918, 9.926, 23.068], [7.658, 1.966, 19.121], [8.909, 3.21, 21.674], [3.515, 1.968, 19.816], [9.522, 10.37, 16.421], [7.72, 7.214, 12.576], [-0.038, 8.862, 11.897], [3.502, 4.189, 16.002], [9.246, 3.497, 11.611], [0.362, 9.774, 19.31], [2.294, 3.072, 11.381], [1.061, 3.234, 12.572], [10.342, 7.272, 13.249], [6.139, 0.749, 14.201], [7.559, 2.27, 15.755], [5.33, 9.74, 14.272], [0.801, 6.26, 15.895], [7.235, 4.638, 19.364], [8.784, 7.076, 14.976], [9.731, 1.316, 17.393], [7.192, 7.112, 14.266], [4.052, 9.918, 15.465], [2.903, 9.968, 17.629], [9.832, 5.348, 9.677], [2.37, 8.317, 16.068], [1.811, 4.761, 15.686]]}, "run_times": ["melt and quench of 2 cells with the learned potential PET-MAD, 64 runs (167 atoms): 2,322 to 6,673 s each on 4 vCPUs (AMD EPYC, Intel Xeon).", "r²SCAN relaxation, 127 runs (167 atoms): 107 to 737 s each on 16 vCPUs (AMD EPYC, Intel Xeon).", "HSE06 single point, 4 runs (167 atoms): 471 to 529 s each on 16 vCPUs (AMD EPYC)."]}